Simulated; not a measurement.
{"formula": "La2Y2In", "space_group": "R-3m", "property": "relaxed structure and formation energy", "method": {"name": "r²SCAN", "program": "dft", "known_error": "On alloys and other crystals with few anions or none in our tests, it missed measured formation enthalpies by 0.05 eV per atom and volumes by 1.5% on average. Its competing phases and elements may have used any of our builds. Put on one zero, their energies agreed within 0.13 meV per atom in nine of ten, but about one magnetic run in fifty ended in another state."}, "notes": ["A learned potential took the relaxation's first steps, and DFT finished it. No distortion of lower symmetry was looked for, except any that an order of spins or orbitals brings, so the crystal may be unstable against one.", "The hull is built from a list of measured and predicted phases of these elements, in the same method. Most of those were relaxed by a learned potential and then loosely by DFT, which in a few left the potential's cell as it was.", "In our tests the cohesive energies of 22 transition metals missed by 0.4 eV per atom on average, and a compound carries its elements' errors in proportion.", "The states at the Fermi level are averaged over about 0.1 eV.", "The formation energy is relative to double hcp La, hcp Y (ferromagnetic in r²SCAN, unlike the real metal; the moments lower that metal by about 40 meV per Y atom) and tetragonal In.", "Our list of phases has no other structure of this formula, so none was compared."], "values": {"formation_energy_eV_per_atom": -0.224, "energy_above_hull_meV_per_atom": 84, "cohesive_energy_eV_per_atom": 3.92, "band_gap_eV": 0.0, "states_at_fermi_level_per_eV_per_atom": 0.9, "unenhanced_sommerfeld_coefficient_mJ_per_K2_per_mol_of_atoms": 2.12, "density_g_per_cm3": 5.67, "volume_Å3_per_atom": 33.41, "magnetic_order": "none", "dimensions_of_bonding": 3, "is_polar": false, "nearest_neighbours_Å": {"Y–In": 3.23, "La–In": 3.46}, "neighbours": {"La": "3 In at 3.46 Å, 7 Y (3 at 3.67, 1 at 3.87 and 3 at 3.90 Å) and 4 La (1 at 3.77 and 3 at 3.96 Å)", "Y": "1 In at 3.23 Å, 3 Y at 3.31 Å and 7 La (3 at 3.67, 1 at 3.87 and 3 at 3.90 Å)", "In": "2 Y at 3.23 Å and 6 La at 3.46 Å"}, "lowest_mixture_of_other_formulas": [{"formula": "La3In", "space_group": "P6_3/mmc", "share_of_atoms": 0.533, "formation_energy_eV_per_atom": -0.392, "structure_is_by_analogy": true}, {"formula": "Y", "share_of_atoms": 0.267}, {"formula": "Y2In", "space_group": "P6_3/mmc", "share_of_atoms": 0.2, "formation_energy_eV_per_atom": -0.495, "structure_is_from": "the Materials Project"}], "energy_above_that_mixture_meV_per_atom": 84}, "structure": {"cell": {"a": 5.675, "c": 17.964}, "sites": [["La", "6c", 0, 0, 0.3951], ["Y", "6c", 0, 0, 0.1796], ["In", "3a", 0, 0, 0]], "relaxed_in": "r²SCAN", "before_relaxation": {"source": "a calculated one from the Alexandria database", "space_group": "R-3m", "cell": {"a": 5.655, "c": 17.836}, "sites": [["La", "6c", 0, 0, 0.3955], ["Y", "6c", 0, 0, 0.1813], ["In", "3a", 0, 0, 0]]}}, "notes_on_the_results": {"notes": ["The La₃In in the mixture lies 6 meV per atom below a measured form, which is in space group Pm-3m (COD 1538828).", "No lower state came from starting with parallel or opposed spins."]}, "run_times": {"relaxation_and_ground_state": ["The learned potential PET-MAD, first guess at the structure, which DFT may not use (5 atoms): 15 s on 4 vCPUs (Intel Xeon).", "r²SCAN single point, 8 runs (5 atoms): from 6 s (320 k-points, light settings) to 19 s (4×4×4 k-mesh, spin-polarised) on 4 vCPUs, summing to 1.7 min.", "r²SCAN single point, 4 runs (10 atoms, spin-polarised, light settings): from 10 s (200 k-points) to 24 s (160 k-points) on 16 vCPUs (AMD EPYC), summing to 65 s.", "r²SCAN relaxation (5 atoms, 245 k-points, 5 steps): 15 s on 4 vCPUs (Intel Xeon).", "r²SCAN single point with band energies (5 atoms, 320 k-points, bands at 165 k-points): 16 s on 4 vCPUs (AMD EPYC).", "Together these used 27 vCPU-minutes."]}}